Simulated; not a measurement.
{"formula": "MnGeTeO6", "space_group": "P-31c", "property": "magnetic ordering temperature, exchange couplings and magnons", "method": {"name": "r²SCAN+U (U = 1.7 eV on Mn) fit to collinear orders' energies, with a classical Monte Carlo", "program": "The DFT code and UppASD 6.0.2", "known_error": "On oxides and fluorides with a U it was mostly too low, and came within a quarter of the measured ordering temperature for 7 of 9 in our first test but only 1 of 11 in a second, where it gave 0.1 to 2 times the measured one, and it was far too high for a ferromagnetic iodide."}, "notes": ["These values belong to the calculated collinear order, which may well not be the real one, and another order would have others.", "The couplings are from the energies of collinear orders, with the relaxed crystal held. 11 runs were made, in cells of up to 36 atoms. The k-meshes have 24 to 48 points.", "The model leaves out anisotropy, which can hold a collinear order against a small gain.", "The Curie–Weiss temperature is much rougher than an ordering temperature, and can have the wrong sign where couplings compete.", "A coupling's neighbours are the number of such pairs that an atom of its first site has, on average.", "With the same couplings, quantum spins S would have mean-field and Curie–Weiss temperatures (S + 1)/S times as large as these classical ones.", "With a U the couplings and magnons may still be too strong. Classical spins order too low, which can hide that in the temperature.", "The values leave out spin–orbit coupling.", "The remaining notes are on the crystal's structure and ground state.", "In our tests on oxides of divalent Mn or Ni, the gap in r²SCAN with a U was mostly too narrow, by up to 1.8 eV.", "r²SCAN+U can choose the wrong magnetic order, or give one to a crystal that really has none."], "caution": "Some of these results are doubtful; see the notes after them.", "structure": {"cell": {"a": 5.012, "c": 9.389}, "sites": [["Mn", "2b", 0, 0, 0], ["Ge", "2c", "1/3", "2/3", 0.25], ["Te", "2d", "2/3", "1/3", 0.25], ["O", "12i", 0.0046, 0.3655, 0.1383]], "relaxed_in": "r²SCAN+U (U = 1.7 eV on Mn)", "starting_structure": "a calculated one from the Alexandria database"}, "values": {"neel_temperature_K": null, "mean_field_temperature_K": null, "curie_weiss_temperature_K": -21, "model_keeps_the_order": false, "magnon_bandwidth_meV": null, "mean_spins_with_what_they_induce_μB": {"Mn": 5.0}, "chief_couplings": [{"pair": "Mn–Mn", "distance_Å": 4.69, "neighbours": 2, "spins": "opposed", "J_meV": -0.27}, {"pair": "Mn–Mn", "distance_Å": 5.01, "neighbours": 6, "spins": "parallel", "J_meV": -0.23}, {"pair": "Mn–Mn", "distance_Å": 6.87, "neighbours": 6, "spins": "opposed", "J_meV": -0.57}]}, "ground_state": {"method": "r²SCAN+U", "program": "dft", "energy_above_hull_meV_per_atom": 0, "magnetic_order": "antiferromagnetic"}, "notes_on_the_results": {"notes": ["They are fitted to E = −Σ J e·e over pairs of unit vectors, so a positive J favours parallel spins. There are 4 couplings, out to 9.4 Å, which take in those of longer bonds. Of the couplings, 1 is too small to tell from none, and taken as none. The fit has no separate term for 2 bonds within that reach, the shortest at 6.87 Å, so their couplings are either missing or taken in by others. The fit misses the energies by 0.01 meV per spin, where those energies span 4.0 meV per spin.", "All of one atom's couplings add up to: Mn +2.58 meV. In such a sum each counts as positive where it favours this order. In the model, parallel spins lie 4.0 meV per spin above this order, with the structure held.", "Cooled in UppASD, the model ends in a spiral or canted state, 0.65 meV per spin below this order. That gain is 33.7% of the cooled state's energy. In that state the Mn–Mn pairs at 4.69 Å that are opposed in this order have a mean cosine of +0.31, and the Mn–Mn pairs at 5.01 Å that are parallel in this order have a mean cosine of −0.50.", "In a classical Monte Carlo (UppASD) the cooled state orders at 11 K, against 15 K in mean field. Since that state isn't the collinear order that was calculated, neither of its temperatures is given as a value.", "The remaining notes are on the crystal's structure and ground state.", "In rougher runs, whose k-points may differ, another magnetic order lies only 1.4 meV per Mn above the one that is given, and has a gap in r²SCAN+U that is about 0.4 eV narrower."]}, "run_times": {"this_property": ["r²SCAN+U single point, 2 runs (18 atoms, 48 k-points, spin-polarised): 13 to 14 s each on 4 vCPUs (AMD EPYC).", "r²SCAN+U single point, 9 runs (36 atoms, spin-polarised): from 10 s to 16 s (both of those: 24 k-points) on 16 vCPUs (AMD EPYC), summing to 1.9 min.", "UppASD, classical Heisenberg Monte Carlo temperature scan with the model's ground state (2 spins and 14 couplings per cell, supercells of some thousands of spins): 36 s on 16 vCPUs (AMD EPYC).", "Together these used 42 vCPU-minutes."]}}